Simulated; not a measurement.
{"material": "amorphous Hf₅₇Ba₄₃ oxide", "nominal_atomic_percent": {"Ba": 16.73, "Hf": 22.18, "O": 61.09}, "how_its_cells_were_made": "The learned potential PET-MAD-S 1.6 cooled 6 melts of about 99 atoms (starting temperature 4300 to 4500 K) at 96 to 99 K/ps, with its pressure corrected to DFT's, to 45% of their starting temperature, and then to 300 K in a few ps. VASP, in r²SCAN+rVV10 without spin, then relaxed each glass's atoms and volume at 0 K. Springs kept the hot anions from pairing. So fast a quench leaves more disorder than a real glass has, and the composition may really crystallise or unmix.", "cells": 6, "density": {"method": "The volume that VASP's r²SCAN+rVV10 gave after the learned potential's quench.", "known_error": "It was 4% from the measured density (root mean square) in 45 oxide glasses and dense films.", "g_per_cm3": 7.23}, "thermal_conductivity": {"method": "Calculated by the harmonic theory of Allen and Feldman, in r²SCAN+rVV10 without spin, by our plane-wave PAW DFT code. That relaxed each cell's atoms again at its volume, to 0.003 eV/Å, and found its force constants by perturbation theory, at 500 eV and Γ. They were interpolated to 4×4×4 wavevectors, with the long-ranged forces of the Born charges. A mode's diffusivity sums its couplings to the others by the heat flux, and we gave that sum's delta function a Gaussian's standard deviation of 0.85 to 0.92 meV, which is four spacings of the lower half of the modes. The modes have Bose–Einstein statistics, and the structure is frozen at every temperature. Anharmonicity, the long free paths of sound waves, any electrons' heat and a film's interfaces are left out.", "known_error": "It usually reads low, and it failed its check on films. For about 55 bulk oxide glasses at room temperature, it gave a median 0.8 of the measured value, and 0.65 to 1.1 for eight in ten. About a quarter of those were measured as diffusivities, which we multiplied by our own heat capacities. For 19 oxide and nitride films the median was 0.8 too, but that range was 0.5 to 1.6, and it predicted the changes between one laboratory's films no better than assuming none. In–Zn and In–Ga–Zn oxides read 0.45 to 0.75, and no oxide of Hf or Zr could be checked. Other temperatures are nearly unchecked, and the cold values can be much lower still, as Si₃N₄'s was at 100 K.", "numerical_tests": "In tests on three to fourteen oxide cells each, other k-points, a higher cutoff or HSE06 moved the value at 300 K by under 2%. Twice the atoms moved Al₂O₃'s by 2%, and SiO₂'s by −1 ± 8%. VASP's force constants, with our own sum, agreed within 3% in two cells.", "cautions": ["Some of these results are doubtful; see the notes after them."], "at_300_k_w_per_m_k": 0.568, "its_standard_error_over_the_cells": 0.01, "by_cell_at_300_k_w_per_m_k": {"1": 0.563, "2": 0.6, "3": 0.595, "4": 0.553, "5": 0.544, "6": 0.552}, "thermal_diffusivity_at_300_k_mm2_per_s": 0.281, "by_temperature_w_per_m_k": {"100 K": 0.332, "150 K": 0.424, "200 K": 0.49, "250 K": 0.536, "300 K": 0.568, "400 K": 0.607, "500 K": 0.628, "600 K": 0.64}, "notes_on_the_results": {"cautions": ["In cell 2, some interpolated modes away from Γ are imaginary, and are left out."]}}, "minimum_thermal_conductivity": {"method": "Cahill and Pohl's formula, for comparison, with the speeds of sound from Voigt's averages of VASP's r²SCAN+rVV10 elastic constants. For those a learned potential proposed how the ions follow a strain.", "known_error": "For about 75 oxides and nitrides, the value at 300 K was a median 1.0 times the measured one, and 0.7 to 1.6 for eight in ten. Such cells' Young's moduli average about a fifth under the measured ones, so the speeds are probably a tenth low.", "longitudinal_and_transverse_speeds_km_per_s": [3.78, 1.98], "at_300_k_w_per_m_k": 0.63, "at_high_temperature_w_per_m_k": 0.66}, "thermodynamics": {"method": "Our harmonic sums over the same r²SCAN+rVV10 modes of our DFT code, at constant volume.", "known_error": "They weren't checked against measurements. They leave out anharmonicity, expansion, the glass transition and the configurational entropy.", "heat_capacity_j_per_g_k": {"100 K": 0.142, "150 K": 0.194, "200 K": 0.232, "250 K": 0.26, "300 K": 0.279, "400 K": 0.303, "500 K": 0.316, "600 K": 0.324}, "vibrational_entropy_at_300_k_j_per_k_and_mole_of_atoms": 25.4, "zero_point_energy_mev_per_atom": 56.7}, "vibrations": {"method": "Our sums over the same harmonic r²SCAN+rVV10 modes and Allen–Feldman diffusivities of our DFT code, with the cells pooled. A participation ratio is 1 where all atoms share a mode's energy equally.", "known_error": "They weren't checked against measurements. In four cells of various glasses, VASP's wavenumbers agreed within about 5 cm⁻¹ (root mean square). So small a cell describes the lowest band poorly, and overstates a localised mode's participation ratio.", "columns": ["per cent of the modes", "their mean diffusivity in mm²/s", "per cent of the conductivity at 300 K", "their mean participation ratio at Γ", "per cent of the infrared intensity at Γ, by the Born charges of every cell"], "by_wavenumber_per_cm": {"0 to 50": [4.5, 0.563, 11.1, 0.2, 0.3], "50 to 100": [13.7, 0.38, 22.6, 0.25, 1.3], "100 to 150": [12.7, 0.311, 16.9, 0.29, 3.3], "150 to 200": [9.2, 0.201, 7.7, 0.31, 3.3], "200 to 250": [7.6, 0.163, 5.0, 0.29, 4.7], "250 to 300": [7.2, 0.213, 5.8, 0.27, 13.4], "300 to 350": [6.6, 0.267, 6.4, 0.28, 16.0], "350 to 400": [6.6, 0.29, 6.4, 0.28, 12.4], "400 to 450": [5.8, 0.261, 4.8, 0.25, 9.4], "450 to 500": [5.4, 0.243, 3.8, 0.23, 9.8], "500 to 550": [5.7, 0.225, 3.4, 0.21, 10.0], "550 to 600": [4.7, 0.241, 2.8, 0.21, 7.8], "600 to 650": [2.6, 0.279, 1.6, 0.18, 3.9], "650 to 700": [3.1, 0.195, 1.2, 0.19, 2.0], "700 to 750": [2.8, 0.096, 0.5, 0.13, 1.3], "750 to 800": [1.4, 0.048, 0.1, 0.07, 0.8], "800 to 850": [0.3, 0.023, 0.0, 0.04, 0.2]}}, "dielectric_response": {"method": "Perturbation theory in r²SCAN+rVV10 by our DFT code, on a shifted 2×2×2 mesh, with the ions' part from the harmonic modes at Γ. One soft mode can dominate that part in a cell, so these are medians over every cell.", "known_error": "These weren't themselves checked against measurements. In 356 oxide cells both constants were a median 2% above those of a method in VASP, whose static constant erred by about 25% against measured oxides. That one was 1.6 to 1.8 times too high for five of nine films with much La or Zr, and only 0.4 to 0.6 of the four highest measured constants, those of Nb₂O₅, SrTa₂O₆, LaLuO₃ and a bismuth borate.", "electronic_dielectric_constant": 3.7, "static_dielectric_constant": 16.7, "mean_born_charges_e": {"Ba": 2.74, "Hf": 4.48, "O": -2.38}}, "run_times": ["r²SCAN+rVV10 relaxation, perturbation theory with a field and Allen–Feldman sums in our DFT code, 6 runs (98 to 100 atoms): 902 to 1,088 s each on 16 vCPUs (AMD EPYC)."]}